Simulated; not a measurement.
{"formula": "K2MgMnCl6", "space_group": "R-3m", "property": "magnetic ordering temperature, exchange couplings and magnons", "method": {"name": "r²SCAN+U+rVV10 (U = 1.7 eV on Mn) fit to collinear orders' energies, with a classical Monte Carlo", "program": "The DFT code and UppASD 6.0.2", "known_error": "On oxides and fluorides with a U it was mostly too low, and came within a quarter of the measured ordering temperature for 7 of 9 in our first test but only 1 of 11 in a second, where it gave 0.1 to 2 times the measured one, and it was far too high for a ferromagnetic iodide."}, "notes": ["These values belong to the calculated collinear order, which may well not be the real one, and another order would have others.", "The couplings are from the energies of collinear orders, with the relaxed crystal held. 9 runs were made, in cells of up to 40 atoms. The k-meshes have 12 to 25 points.", "The model leaves out anisotropy, which can hold a collinear order against a small gain.", "The Curie–Weiss temperature is much rougher than an ordering temperature, and can have the wrong sign where couplings compete.", "A coupling's neighbours are the number of such pairs that an atom of its first site has, on average.", "With the same couplings, quantum spins S would have mean-field and Curie–Weiss temperatures (S + 1)/S times as large as these classical ones.", "With a U the couplings and magnons may still be too strong. Classical spins order too low, which can hide that in the temperature.", "An element's sites are numbered as they come in the structure.", "The remaining notes are on the crystal's structure and ground state.", "In our tests on five chlorides and bromides, the gap in r²SCAN with a U was up to 1.5 eV too narrow.", "r²SCAN+U+rVV10 can choose the wrong magnetic order, or give one to a crystal that really has none."], "caution": "Some of these results are doubtful; see the notes after them.", "values": {"neel_temperature_K": null, "mean_field_temperature_K": null, "curie_weiss_temperature_K": -9.6, "model_keeps_the_order": false, "magnon_bandwidth_meV": null, "mean_spins_with_what_they_induce_μB": {"Mn1": 5.0, "Mn2": 5.0}, "chief_couplings": [{"pair": "Mn1–Mn1", "distance_Å": 6.98, "neighbours": 6, "spins": "67% opposed", "J_meV": -0.39}, {"pair": "Mn2–Mn2", "distance_Å": 6.98, "neighbours": 6, "spins": "67% opposed", "J_meV": -0.21}, {"pair": "Mn1–Mn2", "distance_Å": 7.16, "neighbours": 6, "spins": "67% opposed", "J_meV": -0.12}]}, "structure": {"cell": {"a": 6.981, "c": 35.516}, "sites": [["K", "6c", 0, 0, 0.1239], ["K", "6c", 0, 0, 0.2908], ["Mg", "6c", 0, 0, 0.4136], ["Mn", "3a", 0, 0, 0], ["Mn", "3b", 0, 0, 0.5], ["Cl", "18h", 0.1642, 0.8358, 0.4565], ["Cl", "18h", 0.1672, 0.8328, 0.041]], "relaxed_in": "r²SCAN+U+rVV10 (U = 1.7 eV on Mn)", "starting_structure": "a calculated one from the Alexandria database"}, "ground_state": {"method": "r²SCAN+U+rVV10", "program": "dft", "energy_above_hull_meV_per_atom": 34, "magnetic_order": "antiferromagnetic"}, "notes_on_the_results": {"notes": ["They are fitted to E = −Σ J e·e over pairs of unit vectors, so a positive J favours parallel spins. There are 3 couplings, out to 7.2 Å, which take in those of longer bonds. The fit misses the energies by 0.00 meV per spin, where those energies span 1.7 meV per spin.", "All of one atom's couplings add up to: Mn1 +1.01, Mn2 +0.65 meV. In such a sum each counts as positive where it favours this order. In the model, parallel spins lie 1.7 meV per spin above this order, with the structure held.", "Cooled in UppASD, the model ends in a spiral or canted state, 0.05 meV per spin below this order. That gain is 11.3% of the cooled state's energy. In that state the Mn1–Mn1 pairs at 6.98 Å that are parallel in this order have a mean cosine of +0.17, and the Mn1–Mn1 pairs at 6.98 Å that are opposed in this order have a mean cosine of −0.76.", "In a classical Monte Carlo (UppASD) the cooled state orders at 1.2 K, against 4.5 K in mean field. Since that state isn't the collinear order that was calculated, neither of its temperatures is given as a value."]}, "run_times": {"this_property": ["r²SCAN+U+rVV10 single point, 7 runs (40 atoms, 12 k-points, spin-polarised): 20 to 51 s each on 16 vCPUs (Intel Xeon), summing to 3.4 min.", "r²SCAN+U+rVV10 single point, 2 runs (20 atoms, 25 k-points, spin-polarised): 22 s each on 4 vCPUs (Intel Xeon).", "UppASD, classical Heisenberg Monte Carlo temperature scan with the model's ground state (4 spins and 24 couplings per cell, supercells of some thousands of spins): 31 s on 16 vCPUs (AMD EPYC).", "Together these used 66 vCPU-minutes."]}}